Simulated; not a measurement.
{"material": "amorphous Zr₂Al₂O₇", "defect": "W in place of Zr", "method": "These results are calculated by density functional theory, in the hybrid HSE06 unless a key names another functional. The film is modelled by 6 periodic cells, with no surface, which were chosen from 8 for a low energy and a wide gap. First the learned potential PET-MAD-S 1.6 quenched them from the melt at about 60 K/ps, with springs to keep hot anions from pairing. r²SCAN then aged each by keeping whichever of over 100 local disturbances lowered it, and r²SCAN+rVV10 relaxed it to zero stress. Plain r²SCAN then relaxed its atoms once more. Each site is a random Zr atom of a cell. The film only relaxes about the defect, and isn't melted or annealed with it, so an impurity that was there during growth may be bonded otherwise. Our plane-wave PAW DFT code relaxed each charge at fixed volume and spin, first in r²SCAN (500 eV) from distorted starts and from the neighbouring charges' structures, and then in HSE06 (450 eV) from the best of those, at Γ. Spin–orbit coupling and zero-point motion are left out. Charged cells have Kumagai and Oba's correction, and vertical levels that of Gake et al., both in our own code, with the film's dielectric constants from perturbation theory in r²SCAN, at Γ in one to three of its cells.", "known_error": "In our tests, mostly on vacancies, H and main-group guests in oxides and nitrides, a site's thermodynamic level in HSE06 moved by 0.05 eV in VASP at the same structures (root mean square), by 0.2 in a cell four times as large, and by 0.2 with 60% more starts, which moved a mean of six sites by 0.1. Most hardly moved, and a few by 1 eV or more. Those starts moved HSE06's vertical levels by 0.4 eV, and formation energies in both HSE06 and r²SCAN by 0.2, apart from two sites in Si₃N₄. Where we compared them, HSE06's gaps of such cells lay from about 1.5 eV under measured ones (SiO₂ and AlN) to about 1 over (Nb₂O₅), so whether a level near an edge is in a real film's gap isn't settled.", "check_against_measurements": "In HSE06, eleven vertical levels in amorphous oxides were 0.9 eV from measured absorption, photoemission and detrapping energies (root mean square), which misses our bar of 0.6, though an absorption also has the attraction that these leave out. The error in a change was 1.2 eV, against 2.1 for predicting none. HSE06's thermodynamic levels in two silicate glasses failed against redox potentials in melts: under 80% of pairs were in order, and changes were worse than predicting none. A melt compensates each charge and these cells don't, and the errors follow the defect's charge, by about 1 eV for each unit.", "definitions": "A level is the Fermi level at which two relaxed charges are equal in energy, whatever barrier lies between them. A vertical level keeps the atoms of its first charge, and has no attraction between electron and hole. Each method's edges are its own highest filled and lowest empty levels of the same cell with nothing added. They can be tail states, and they and the film's own traps can lie on the miscoordinated atoms that a fast quench leaves. U is the level at which a charge gains an electron less that at which it loses one. It is given only at sites where every carrier is on or beside the defect, and the spin on the W changes in both steps with no bond between anions made or broken, so its mean needn't be the difference of the mean levels. A carrier counts as spread if under about half of it lies in a sphere of 15 atoms' volume. So small a cell can't hold a shallow, hydrogen-like state. A state with no unpaired electron is spin-restricted. Each method has its own state of each charge, which is the lowest that it found, except that one with a spread carrier has to be 0.7 eV lower to count, and one with a carrier trapped elsewhere 0.5 eV. Charges that weren't tried can be lower, as the film itself can trap further carriers. A bond is any contact within 0.45 Å of the covalent radii's sum that no third atom bridges at over 80°. Formation energies have the Fermi level at the method's own valence edge, and exchange atoms with bcc W and ω-Zr. They leave out what the glass itself gained, where undoing the defect shows a gain. If the W held all the change, its formal valence would be the charge plus 4. An atom's spin or share is that in its Voronoi cell.", "charges_tried": ["+2", "+1", "0", "−1"], "site": "6 of 6", "place_angstrom": [8.82, 0.69, 6.12], "bonds_of_the_Zr_that_was_there_in_r2scan": "O at 1.97, O at 2.02, O at 2.04, O at 2.12, O at 2.13, O at 2.81 Å", "the_host_cells_atoms_by_number_of_bonds_in_r2scan": {"Al": {"4": 12, "5": 7, "6": 1}, "O": {"2": 2, "3": 62, "4": 5, "5": 1}, "Zr": {"5": 2, "6": 11, "7": 6, "8": 1}}, "structure_before_relaxing_made_from_the_r2scan_host": {"lattice_angstrom": [[11.048, -0.117, -0.36], [-0.117, 11.041, 0.111], [-0.36, 0.111, 11.042]], "positions_angstrom": {"Al1": [9.02, 8.22, 4.74], "Al2": [2.65, 10.62, 2.35], "Al3": [5.67, 11.03, 6.75], "Al4": [3.94, 6.44, 6.28], "Al5": [9.62, 8.71, 8.34], "Al6": [8.91, 4.61, 0.63], "Al7": [7.13, 10.67, 3.68], "Al8": [0.46, 10.47, 6.82], "Al9": [2.37, 8.99, 0.42], "Al10": [9.7, 0.18, 9.19], "Al11": [9.42, 9.19, 0.56], "Al12": [5.94, 4.72, 7.82], "Al13": [8.61, 5.56, 3.72], "Al14": [2.95, 0.6, 6.79], "Al15": [5.96, 3.73, -0.02], "Al16": [3.17, 3.67, 6.39], "Al17": [4.29, 1.49, 4.34], "Al18": [1.43, 1.29, 10.84], "Al19": [8.94, 4.15, 6.28], "Al20": [6.25, 3.6, 3.49], "O21": [9.26, 1.82, 7.86], "O22": [4.35, 4.64, -0.03], "O23": [7.74, 8.59, 0.64], "O24": [0.22, 1.42, 3.34], "O25": [2.82, 5.28, 5.41], "O26": [0.23, 1.05, 9.61], "O27": [1.49, 5.88, 9.6], "O28": [1.78, 10.68, 0.77], "O29": [10.72, 8.59, 4.51], "O30": [8.55, 9.6, 3.78], "O31": [1.68, 7.55, 1.0], "O32": [3.62, 2.22, 7.44], "O33": [5.72, 3.59, 1.79], "O34": [7.41, 3.96, 7.15], "O35": [0.45, 3.9, 3.93], "O36": [10.13, 4.37, 7.55], "O37": [9.65, 5.37, 5.15], "O38": [1.59, 2.4, 1.07], "O39": [5.91, 9.32, 3.54], "O40": [2.02, 10.0, 6.14], "O41": [4.87, 10.57, 10.47], "O42": [3.09, 2.7, 4.82], "O43": [5.23, 8.0, 10.44], "O44": [5.68, 3.58, 9.15], "O45": [5.26, 7.21, 1.98], "O46": [4.41, 4.82, 7.06], "O47": [6.75, -0.06, 1.81], "O48": [1.39, 3.78, 6.79], "O49": [5.86, 2.08, 4.12], "O50": [8.96, 2.95, 1.48], "O51": [6.36, 1.15, 7.88], "O52": [6.65, 2.02, -0.24], "O53": [7.15, 5.06, 0.29], "O54": [8.7, 8.13, 6.46], "O55": [7.9, 3.97, 3.88], "O56": [1.0, 6.65, 3.8], "O57": [8.74, 3.92, 9.99], "O58": [5.43, 5.19, 3.74], "O59": [5.74, 6.82, 6.0], "O60": [4.36, 0.34, 5.65], "O61": [9.51, 10.76, 1.37], "O62": [3.49, 7.51, 7.73], "O63": [1.48, 9.86, 3.4], "O64": [1.16, 7.09, 6.46], "O65": [2.97, 2.02, 10.27], "O66": [9.52, 2.61, 5.52], "O67": [2.39, 8.85, 9.79], "O68": [6.97, 10.97, 5.52], "O69": [7.81, 7.06, 4.05], "O70": [10.34, 8.38, 1.8], "O71": [2.74, 4.47, 2.14], "O72": [0.64, 3.54, 9.71], "O73": [1.23, 1.02, 7.15], "O74": [7.97, 8.18, 8.98], "O75": [3.69, 7.66, 4.8], "O76": [0.21, 9.27, 8.04], "O77": [6.46, 6.23, 8.55], "O78": [0.48, 5.0, 0.7], "O79": [8.52, 1.05, 3.35], "O80": [5.72, 9.39, 7.47], "O81": [10.39, -0.08, 5.23], "O82": [10.4, 7.07, 8.55], "O83": [3.71, 9.41, 1.6], "O84": [3.69, 10.89, 8.27], "O85": [8.41, 0.96, 10.11], "O86": [9.07, 6.34, 10.84], "O87": [3.33, 1.05, 2.92], "O88": [9.8, 9.58, 10.03], "O89": [9.45, 5.4, 2.22], "O90": [9.04, 10.43, 7.76], "Zr91": [1.86, 2.72, 3.06], "Zr92": [5.63, 7.43, 3.99], "Zr93": [5.73, 9.27, 1.1], "Zr94": [1.75, 8.39, 4.85], "Zr95": [8.14, 1.14, 1.0], "Zr96": [4.26, 9.05, 9.01], "Zr97": [6.95, 7.81, 7.28], "Zr98": [9.71, 2.69, 3.41], "Zr99": [2.29, 4.18, 0.01], "Zr100": [0.23, 2.64, 8.04], "Zr101": [0.19, 6.7, 1.95], "Zr102": [4.57, 1.44, 9.24], "Zr103": [10.38, 5.26, 9.42], "Zr104": [4.54, 5.3, 1.92], "Zr105": [7.62, 2.53, 8.98], "Zr106": [0.82, 5.32, 5.46], "Zr107": [10.43, 10.3, 3.2], "Zr108": [1.4, 7.54, 8.45], "Zr109": [7.1, 7.05, 10.41], "W110": [8.82, 0.69, 6.12]}}, "gap_in_hse06_ev": 5.43, "gap_in_r2scan_ev": 4.22, "levels": [{"charges": "+2/+1", "above_valence_edge_in_hse06_ev": 2.72, "below_conduction_edge_in_hse06_ev": 2.71, "above_valence_edge_in_r2scan_ev": 2.08}, {"charges": "+1/0", "above_valence_edge_in_hse06_ev": 3.8, "below_conduction_edge_in_hse06_ev": 1.63, "above_valence_edge_in_r2scan_ev": 3.04}, {"charges": "0/−1", "above_valence_edge_in_hse06_ev": 4.3, "below_conduction_edge_in_hse06_ev": 1.13, "above_valence_edge_in_r2scan_ev": 3.48}], "vertical_levels": [{"from_charge": "+2", "to_charge": "+1", "above_valence_edge_in_hse06_ev": 4.0, "below_conduction_edge_in_hse06_ev": 1.44}, {"from_charge": "+1", "to_charge": "+2", "above_valence_edge_in_hse06_ev": 1.43, "below_conduction_edge_in_hse06_ev": 4.0}, {"from_charge": "+1", "to_charge": "0", "above_valence_edge_in_hse06_ev": 5.13, "below_conduction_edge_in_hse06_ev": 0.3}, {"from_charge": "0", "to_charge": "+1", "above_valence_edge_in_hse06_ev": 2.31, "below_conduction_edge_in_hse06_ev": 3.13}, {"from_charge": "0", "to_charge": "−1", "above_valence_edge_in_hse06_ev": 5.54, "below_conduction_edge_in_hse06_ev": -0.1, "notes_on_hse06": ["Here it lies within the conduction band."]}, {"from_charge": "−1", "to_charge": "0", "above_valence_edge_in_hse06_ev": 3.08, "below_conduction_edge_in_hse06_ev": 2.36}], "u_by_charge_in_hse06_ev": {"+1": 1.08, "0": 0.5}, "states_in_hse06": [{"charge": "+2", "unpaired_electrons": 0, "lowest_of_the_charges_tried_at_fermi_levels": "below 2.72 eV", "formation_energy_in_r2scan_ev": 1.26, "correction_included_in_hse06_ev": 0.4, "bonds_of_the_added_W": "O at 1.76, O at 1.85, O at 1.86, O at 1.93, O at 1.98, O at 2.39 Å", "unpaired_electrons_tried_in_either_method": [0], "starts": {"HSE06": 1, "r²SCAN": 7}, "largest_force_ev_per_angstrom": 0.037, "relaxed_positions_of_atoms_that_moved_over_0.15_angstrom": {"Al1": [9.1, 8.4, 4.82], "Al8": [0.39, 10.34, 6.66], "Al10": [9.72, 0.13, 9.37], "O29": [10.82, 9.01, 4.79], "O30": [8.7, 9.71, 3.75], "O37": [9.63, 5.21, 5.19], "O39": [6.03, 9.37, 3.89], "O51": [6.63, 1.15, 7.72], "O54": [8.75, 8.27, 6.52], "O56": [0.85, 6.73, 3.87], "O65": [3.02, 1.75, 10.26], "O66": [9.05, 2.45, 5.56], "O68": [7.1, 11.1, 5.62], "O69": [7.95, 7.15, 4.16], "O72": [0.82, 3.53, 9.69], "O79": [8.4, 1.11, 3.16], "O81": [10.01, 0.09, 5.62], "O84": [3.97, 10.89, 8.08], "O90": [8.82, 10.54, 7.93], "Zr93": [5.73, 9.25, 0.94], "Zr107": [10.55, 10.27, 2.98], "W110": [8.63, 0.75, 6.48]}}, {"charge": "+1", "unpaired_electrons": 1, "carriers": "on or beside the defect", "lowest_of_the_charges_tried_at_fermi_levels": "above 2.72 eV and below 3.80 eV", "formation_energy_in_r2scan_ev": 3.34, "correction_included_in_hse06_ev": 0.11, "bonds_of_the_added_W": "O at 1.83, O at 1.86, O at 1.93, O at 1.95, O at 2.02 Å", "atoms_with_most_spin": [{"atom": "W110", "spin": 0.75}], "unpaired_electrons_tried_in_either_method": [1], "starts": {"HSE06": 1, "r²SCAN": 8}, "largest_force_ev_per_angstrom": 0.013, "relaxed_positions_of_atoms_that_moved_over_0.15_angstrom": {"O29": [10.74, 8.75, 4.58], "O39": [5.97, 9.4, 3.92], "O66": [9.34, 2.48, 5.5], "O68": [7.11, 11.15, 5.68], "O79": [8.45, 1.08, 3.19], "O81": [10.25, 0.02, 5.41], "O84": [3.87, 10.88, 8.14], "Zr93": [5.71, 9.26, 0.95], "W110": [8.78, 0.72, 6.32]}}, {"charge": "0", "unpaired_electrons": 2, "carriers": "on or beside the defect", "lowest_of_the_charges_tried_at_fermi_levels": "above 3.80 eV and below 4.30 eV", "formation_energy_in_r2scan_ev": 6.39, "bonds_of_the_added_W": "O at 1.93, O at 1.97, O at 2.07, O at 2.07, O at 2.07, O at 2.33 Å", "atoms_with_most_spin": [{"atom": "W110", "spin": 1.48}, {"atom": "O81", "spin": 0.1, "from_the_added_atom_angstrom": 2.1, "bonds": "Al at 1.78, W at 2.07, Zr at 2.30 Å"}], "unpaired_electrons_tried_in_either_method": [0, 2], "starts": {"HSE06": 2, "r²SCAN": 11}, "largest_force_ev_per_angstrom": 0.02, "relaxed_positions_of_atoms_that_moved_over_0.15_angstrom": {"O21": [9.38, 1.88, 7.95], "O51": [6.65, 1.1, 7.67], "O65": [3.06, 1.78, 10.23], "O66": [9.21, 2.5, 5.53], "O79": [8.55, 1.02, 3.19], "O81": [10.19, 0.01, 5.33], "O84": [3.92, 10.88, 8.13], "W110": [8.58, 0.73, 6.41]}}, {"charge": "−1", "unpaired_electrons": 3, "carriers": "on or beside the defect", "lowest_of_the_charges_tried_at_fermi_levels": "above 4.30 eV", "formation_energy_in_r2scan_ev": 9.86, "correction_included_in_hse06_ev": 0.11, "bonds_of_the_added_W": "O at 1.97, O at 2.01, O at 2.02, O at 2.13, O at 2.15 Å", "atoms_with_most_spin": [{"atom": "W110", "spin": 2.1}, {"atom": "O81", "spin": 0.14, "from_the_added_atom_angstrom": 2.0, "bonds": "Al at 1.78, W at 2.01, Zr at 2.19 Å"}, {"atom": "O90", "spin": 0.14, "from_the_added_atom_angstrom": 2.0, "bonds": "Al at 1.79, Al at 1.87, W at 2.02 Å"}, {"atom": "O68", "spin": 0.13, "from_the_added_atom_angstrom": 2.1, "bonds": "Al at 1.77, Al at 1.84, W at 2.13 Å"}], "other_minima": [{"uncorrected_energy_over_this_in_hse06_ev": 0.38, "unpaired_electrons": 1}], "unpaired_electrons_tried_in_either_method": [1, 3], "starts": {"HSE06": 3, "r²SCAN": 11}, "largest_force_ev_per_angstrom": 0.018, "relaxed_positions_of_atoms_that_moved_over_0.15_angstrom": {"Al3": [5.82, 11.06, 6.69], "O68": [7.12, 10.93, 5.49], "O79": [8.53, 1.02, 3.19], "O90": [8.93, 10.4, 7.91], "W110": [8.92, 0.76, 6.35]}}]}